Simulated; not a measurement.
{"formula": "Hf6InN", "space_group": "R-3", "property": "surface energy and work function", "of": {"face": "(1 1 -2 0)", "termination": "Hf, with Hf at 0.44 Å and Hf at 1.36 Å beneath it as cut"}, "method": {"name": "r²SCAN on a slab", "program": "dft", "known_error": "In our r²SCAN tests, work functions were 0.2 eV too low on average and up to 0.7 (37 faces of 16 crystals), and five elements' mean surface energies within 21% of measurement; compounds' are untested."}, "notes": ["The surface stress is rough: in our test on one face of a metal, it went from 0.8 to 1.9 N/m with the mesh and the thickness.", "The cut breaks 32.3 Hf–Hf (3.04 to 3.56 Å) and 10.8 Hf–In (3.10 Å) bonds per nm², for the two new faces together.", "The slab is bare and stoichiometric. A learned potential (PET-OMat) chose its cut and starting positions, from which r²SCAN relaxed it. A reconstruction may have been missed, and no other thickness was tried.", "The values leave out spin–orbit coupling."], "structure": {"cell": {"a": 8.468, "c": 7.592}, "sites": [["Hf", "18f", 0.0723, 0.2483, 0.6601], ["In", "3a", 0, 0, 0], ["N", "3b", 0, 0, 0.5]], "relaxed_in": "r²SCAN", "starting_structure": "a calculated one from the Alexandria database", "slab": {"atoms": 24, "thickness_A": 12.7, "surface_cell": {"a": 5.51, "b": 7.04, "gamma": 106.6}}}, "values": {"surface_energy_J_per_m2": 2.1, "work_function_eV": 3.68, "tensile_surface_stress_averaged_over_directions_N_per_m": 0.8, "outer_atoms_move_out_from_slab_middle_A": {"Hf": -0.23}}, "ground_state": {"method": "r²SCAN", "program": "dft", "energy_above_hull_meV_per_atom": 67, "magnetic_order": "none"}, "run_times": {"this_property": ["The learned potential PET-OMat, first guess at the structure, which DFT may not use (8 atoms): 10 s on 4 vCPUs (AMD EPYC).", "The learned potential PET-OMat, screening and relaxations of candidate slabs, 4 runs (at most 112 atoms): from 27 s (1 face) to 4.1 min (14 faces) on 16 vCPUs, summing to 5.5 min.", "r²SCAN relaxation in a fixed cell, 4 runs (cell with vacuum): from 2.5 min (24 atoms, 42 k-points, 6 steps) to 4.6 min (48 atoms, 28 k-points, 7 steps) on 16 vCPUs (Intel Xeon), summing to 14 min.", "r²SCAN single point, 7 runs: from 28 s (8 atoms, 1,300 k-points) to 4.5 min (24 atoms, 100 k-points, cell with vacuum) on 16 vCPUs, summing to 15 min.", "r²SCAN single point (8 atoms, 1,392 k-points): 2.5 min on 4 vCPUs (Intel Xeon 6975P-C).", "Together these used 9.2 vCPU-hours.", "These runs were for 4 cuts of its faces together."]}}